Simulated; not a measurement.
{"series": "Core levels of the products of the adsorption of Hhfac on hydroxylated HfO₂", "what_changes": "its form and face", "about": "These values are gathered from the members' own records, and the series may have further members that aren't given here. A pair of members is compared in the methods that have both. The methods disagree on it if two put it in opposite orders, each by more than any stated margin, and it's otherwise too close to tell if one is within that margin. Signs are counted likewise. A percentage is null where the mean size is within the margin. Agreement between methods doesn't show that they're right.", "quantities": [{"quantity": "O 1s binding energy from the clean face's vacuum level, in eV", "methods_and_checks": ["Plane-wave PAW DFT in VASP 6.6.1, as the difference of total energies with and without a core hole, corrected on a surface for the hole's periodic images. Each functional takes the same structure, which r²SCAN+rVV10 in our DFT code relaxed, mostly from a learned potential's proposal. Each element's binding energies are tied to one measured line, so the functionals' agreement on their size shows little, and it's their changes between members that test them. The runs have a frozen core, and on our test molecules r²SCAN's 2p shifts of Al, Si, P and S were on average 6 to 7% larger than all-electron PySCF's, by up to 0.6 eV, and some metals' were off by as large a share or more. A small shift whose initial- and final-state parts nearly cancel can be off by a larger one. A member with unlike atoms of an element gives the sort that its note names. Unless the quantity names an element, that atom can be of another element from one member to the next, as the one that binds comes first. Outside metals each face has its own zero, its vacuum level, so a change of binding energy between faces includes that of their potentials, and spectra wouldn't show it as it stands. Members can differ in their site and coverage, and their own records have the known errors."], "members": [{"member": "hydroxylated monoclinic HfO₂(-111), with 2.3 terminal OH and 2.3 bridging OH per nm²", "note": "1s of O in C5HF6O2, bonded to C, and to Hf of the surface; its sort is unchecked against measurements", "r²SCAN": 537.23, "HSE06": 537.18, "PBEsol": 537.22}, {"member": "hydroxylated monoclinic HfO₂(001), with 7.6 bridging OH per nm²", "note": "1s of O in C5HF6O2, bonded to C, and to Hf of the surface; its sort is unchecked against measurements", "r²SCAN": 537.04, "HSE06": 536.97, "PBEsol": 537.04}, {"member": "amorphous HfO₂ with 6.7 OH per nm²", "note": "1s of O in C5HF6O2, bonded to C, and to Hf of the surface; its sort is unchecked against measurements", "r²SCAN": 536.42, "HSE06": 536.35, "PBEsol": 536.4}], "agreement": {"margin": 0.1, "all methods": {"on_each_member's_sign": {"agree": 3, "disagree": 0}, "on_each_pair's_order": {"agree": 3, "disagree": 0}}, "HSE06 against r²SCAN": {"on_each_member's_sign": {"agree": 3, "disagree": 0}, "on_each_pair's_order": {"agree": 3, "disagree": 0}, "mean_difference": -0.0633, "mean_absolute_difference_as_percent_of_the_mean_size": 0.0, "mean_absolute_difference_in_changes_between_members_as_percent_of_their_mean_size": 2.5}, "PBEsol against r²SCAN": {"on_each_member's_sign": {"agree": 3, "disagree": 0}, "on_each_pair's_order": {"agree": 3, "disagree": 0}, "mean_difference": -0.01, "mean_absolute_difference_as_percent_of_the_mean_size": 0.0, "mean_absolute_difference_in_changes_between_members_as_percent_of_their_mean_size": 2.5}}}, {"quantity": "shift from free Hhfac's O bonded to C, in eV", "methods_and_checks": ["Plane-wave PAW DFT in VASP 6.6.1, as the difference of total energies with and without a core hole, corrected on a surface for the hole's periodic images. Each functional takes the same structure, which r²SCAN+rVV10 in our DFT code relaxed, mostly from a learned potential's proposal. Each element's binding energies are tied to one measured line, so the functionals' agreement on their size shows little, and it's their changes between members that test them. The runs have a frozen core, and on our test molecules r²SCAN's 2p shifts of Al, Si, P and S were on average 6 to 7% larger than all-electron PySCF's, by up to 0.6 eV, and some metals' were off by as large a share or more. A small shift whose initial- and final-state parts nearly cancel can be off by a larger one. A member with unlike atoms of an element gives the sort that its note names. Unless the quantity names an element, that atom can be of another element from one member to the next, as the one that binds comes first. Outside metals each face has its own zero, its vacuum level, so a change of binding energy between faces includes that of their potentials, and spectra wouldn't show it as it stands. Members can differ in their site and coverage, and their own records have the known errors."], "members": [{"member": "hydroxylated monoclinic HfO₂(-111), with 2.3 terminal OH and 2.3 bridging OH per nm²", "note": "1s of O in C5HF6O2, bonded to C, and to Hf of the surface; counted from free Hhfac's O bonded to C; its sort is unchecked against measurements", "r²SCAN": -1.68, "HSE06": -1.74, "PBEsol": -1.73}, {"member": "hydroxylated monoclinic HfO₂(001), with 7.6 bridging OH per nm²", "note": "1s of O in C5HF6O2, bonded to C, and to Hf of the surface; counted from free Hhfac's O bonded to C; its sort is unchecked against measurements", "r²SCAN": -1.87, "HSE06": -1.94, "PBEsol": -1.9}, {"member": "amorphous HfO₂ with 6.7 OH per nm²", "note": "1s of O in C5HF6O2, bonded to C, and to Hf of the surface; counted from free Hhfac's O bonded to C; its sort is unchecked against measurements", "r²SCAN": -2.49, "HSE06": -2.56, "PBEsol": -2.55}], "agreement": {"margin": 0.1, "all methods": {"on_each_member's_sign": {"agree": 3, "disagree": 0}, "on_each_pair's_order": {"agree": 3, "disagree": 0}}, "HSE06 against r²SCAN": {"on_each_member's_sign": {"agree": 3, "disagree": 0}, "on_each_pair's_order": {"agree": 3, "disagree": 0}, "mean_difference": -0.0667, "mean_absolute_difference_as_percent_of_the_mean_size": 3.3, "mean_absolute_difference_in_changes_between_members_as_percent_of_their_mean_size": 1.2}, "PBEsol against r²SCAN": {"on_each_member's_sign": {"agree": 3, "disagree": 0}, "on_each_pair's_order": {"agree": 3, "disagree": 0}, "mean_difference": -0.0467, "mean_absolute_difference_as_percent_of_the_mean_size": 2.3, "mean_absolute_difference_in_changes_between_members_as_percent_of_their_mean_size": 3.7}}}, {"quantity": "F 1s binding energy from the clean face's vacuum level, in eV", "methods_and_checks": ["Plane-wave PAW DFT in VASP 6.6.1, as the difference of total energies with and without a core hole, corrected on a surface for the hole's periodic images. Each functional takes the same structure, which r²SCAN+rVV10 in our DFT code relaxed, mostly from a learned potential's proposal. Each element's binding energies are tied to one measured line, so the functionals' agreement on their size shows little, and it's their changes between members that test them. The runs have a frozen core, and on our test molecules r²SCAN's 2p shifts of Al, Si, P and S were on average 6 to 7% larger than all-electron PySCF's, by up to 0.6 eV, and some metals' were off by as large a share or more. A small shift whose initial- and final-state parts nearly cancel can be off by a larger one. A member with unlike atoms of an element gives the sort that its note names. Unless the quantity names an element, that atom can be of another element from one member to the next, as the one that binds comes first. Outside metals each face has its own zero, its vacuum level, so a change of binding energy between faces includes that of their potentials, and spectra wouldn't show it as it stands. Members can differ in their site and coverage, and their own records have the known errors."], "members": [{"member": "hydroxylated monoclinic HfO₂(-111), with 2.3 terminal OH and 2.3 bridging OH per nm²", "note": "1s of F in C5HF6O2, bonded to C; its sort is unchecked against measurements", "r²SCAN": 693.5, "HSE06": 693.58, "PBEsol": 693.42}, {"member": "hydroxylated monoclinic HfO₂(001), with 7.6 bridging OH per nm²", "note": "1s of F in C5HF6O2, bonded to C; its sort is unchecked against measurements", "r²SCAN": 693.22, "HSE06": 693.31, "PBEsol": 693.16}, {"member": "amorphous HfO₂ with 6.7 OH per nm²", "note": "1s of F in C5HF6O2, bonded to C; its sort is unchecked against measurements", "r²SCAN": 692.73, "HSE06": 692.81, "PBEsol": 692.64}], "agreement": {"margin": 0.1, "all methods": {"on_each_member's_sign": {"agree": 3, "disagree": 0}, "on_each_pair's_order": {"agree": 3, "disagree": 0}}, "HSE06 against r²SCAN": {"on_each_member's_sign": {"agree": 3, "disagree": 0}, "on_each_pair's_order": {"agree": 3, "disagree": 0}, "mean_difference": 0.0833, "mean_absolute_difference_as_percent_of_the_mean_size": 0.0, "mean_absolute_difference_in_changes_between_members_as_percent_of_their_mean_size": 1.3}, "PBEsol against r²SCAN": {"on_each_member's_sign": {"agree": 3, "disagree": 0}, "on_each_pair's_order": {"agree": 3, "disagree": 0}, "mean_difference": -0.0767, "mean_absolute_difference_as_percent_of_the_mean_size": 0.0, "mean_absolute_difference_in_changes_between_members_as_percent_of_their_mean_size": 3.9}}}, {"quantity": "shift from free Hhfac's F bonded to C, in eV", "methods_and_checks": ["Plane-wave PAW DFT in VASP 6.6.1, as the difference of total energies with and without a core hole, corrected on a surface for the hole's periodic images. Each functional takes the same structure, which r²SCAN+rVV10 in our DFT code relaxed, mostly from a learned potential's proposal. Each element's binding energies are tied to one measured line, so the functionals' agreement on their size shows little, and it's their changes between members that test them. The runs have a frozen core, and on our test molecules r²SCAN's 2p shifts of Al, Si, P and S were on average 6 to 7% larger than all-electron PySCF's, by up to 0.6 eV, and some metals' were off by as large a share or more. A small shift whose initial- and final-state parts nearly cancel can be off by a larger one. A member with unlike atoms of an element gives the sort that its note names. Unless the quantity names an element, that atom can be of another element from one member to the next, as the one that binds comes first. Outside metals each face has its own zero, its vacuum level, so a change of binding energy between faces includes that of their potentials, and spectra wouldn't show it as it stands. Members can differ in their site and coverage, and their own records have the known errors."], "members": [{"member": "hydroxylated monoclinic HfO₂(-111), with 2.3 terminal OH and 2.3 bridging OH per nm²", "note": "1s of F in C5HF6O2, bonded to C; counted from free Hhfac's F bonded to C (the mean of 6 such atoms, at 694.49 eV in r²SCAN, which lie from 694.41 to 694.63); its sort is unchecked against measurements", "r²SCAN": -0.99, "HSE06": -0.95, "PBEsol": -1.03}, {"member": "hydroxylated monoclinic HfO₂(001), with 7.6 bridging OH per nm²", "note": "1s of F in C5HF6O2, bonded to C; counted from free Hhfac's F bonded to C (the mean of 6 such atoms, at 694.49 eV in r²SCAN, which lie from 694.41 to 694.63); its sort is unchecked against measurements", "r²SCAN": -1.27, "HSE06": -1.22, "PBEsol": -1.29}, {"member": "amorphous HfO₂ with 6.7 OH per nm²", "note": "1s of F in C5HF6O2, bonded to C; counted from free Hhfac's F bonded to C (the mean of 6 such atoms, at 694.49 eV in r²SCAN, which lie from 694.41 to 694.63); its sort is unchecked against measurements", "r²SCAN": -1.76, "HSE06": -1.72, "PBEsol": -1.81}], "agreement": {"margin": 0.1, "all methods": {"on_each_member's_sign": {"agree": 3, "disagree": 0}, "on_each_pair's_order": {"agree": 3, "disagree": 0}}, "HSE06 against r²SCAN": {"on_each_member's_sign": {"agree": 3, "disagree": 0}, "on_each_pair's_order": {"agree": 3, "disagree": 0}, "mean_difference": 0.0433, "mean_absolute_difference_as_percent_of_the_mean_size": 3.2, "mean_absolute_difference_in_changes_between_members_as_percent_of_their_mean_size": 1.3}, "PBEsol against r²SCAN": {"on_each_member's_sign": {"agree": 3, "disagree": 0}, "on_each_pair's_order": {"agree": 3, "disagree": 0}, "mean_difference": -0.0367, "mean_absolute_difference_as_percent_of_the_mean_size": 2.7, "mean_absolute_difference_in_changes_between_members_as_percent_of_their_mean_size": 3.9}}}, {"quantity": "C 1s binding energy from the clean face's vacuum level, in eV", "methods_and_checks": ["Plane-wave PAW DFT in VASP 6.6.1, as the difference of total energies with and without a core hole, corrected on a surface for the hole's periodic images. Each functional takes the same structure, which r²SCAN+rVV10 in our DFT code relaxed, mostly from a learned potential's proposal. Each element's binding energies are tied to one measured line, so the functionals' agreement on their size shows little, and it's their changes between members that test them. The runs have a frozen core, and on our test molecules r²SCAN's 2p shifts of Al, Si, P and S were on average 6 to 7% larger than all-electron PySCF's, by up to 0.6 eV, and some metals' were off by as large a share or more. A small shift whose initial- and final-state parts nearly cancel can be off by a larger one. A member with unlike atoms of an element gives the sort that its note names. Unless the quantity names an element, that atom can be of another element from one member to the next, as the one that binds comes first. Outside metals each face has its own zero, its vacuum level, so a change of binding energy between faces includes that of their potentials, and spectra wouldn't show it as it stands. Members can differ in their site and coverage, and their own records have the known errors."], "members": [{"member": "hydroxylated monoclinic HfO₂(-111), with 2.3 terminal OH and 2.3 bridging OH per nm²", "note": "1s of C in C5HF6O2, bonded to O and 2 C; its own record has a doubt; its sort is unchecked against measurements. Its energy was slow to settle, probably as electrons drifted into a level that the hole pulls down, so every functional's value may include some or all of that transfer.", "r²SCAN": 292.82, "HSE06": 293.13, "PBEsol": 292.67}, {"member": "hydroxylated monoclinic HfO₂(001), with 7.6 bridging OH per nm²", "note": "1s of C in C5HF6O2, bonded to O and 2 C; its own record has a doubt; its sort is unchecked against measurements. Its energy was slow to settle, probably as electrons drifted into a level that the hole pulls down, so every functional's value may include some or all of that transfer.", "r²SCAN": 292.54, "HSE06": 292.83, "PBEsol": 292.42}, {"member": "amorphous HfO₂ with 6.7 OH per nm²", "note": "1s of C in C5HF6O2, bonded to O and 2 C; its own record has a doubt; its sort is unchecked against measurements. Its energy was slow to settle, probably as electrons drifted into a level that the hole pulls down, so every functional's value may include some or all of that transfer.", "r²SCAN": 292.01, "HSE06": 292.26, "PBEsol": 291.87}], "agreement": {"margin": 0.1, "all methods": {"on_each_member's_sign": {"agree": 3, "disagree": 0}, "on_each_pair's_order": {"agree": 3, "disagree": 0}}, "HSE06 against r²SCAN": {"on_each_member's_sign": {"agree": 3, "disagree": 0}, "on_each_pair's_order": {"agree": 3, "disagree": 0}, "mean_difference": 0.283, "mean_absolute_difference_as_percent_of_the_mean_size": 0.1, "mean_absolute_difference_in_changes_between_members_as_percent_of_their_mean_size": 7.4}, "PBEsol against r²SCAN": {"on_each_member's_sign": {"agree": 3, "disagree": 0}, "on_each_pair's_order": {"agree": 3, "disagree": 0}, "mean_difference": -0.137, "mean_absolute_difference_as_percent_of_the_mean_size": 0.0, "mean_absolute_difference_in_changes_between_members_as_percent_of_their_mean_size": 3.7}}}, {"quantity": "shift from free Hhfac's C bonded to O and 2 C, in eV", "methods_and_checks": ["Plane-wave PAW DFT in VASP 6.6.1, as the difference of total energies with and without a core hole, corrected on a surface for the hole's periodic images. Each functional takes the same structure, which r²SCAN+rVV10 in our DFT code relaxed, mostly from a learned potential's proposal. Each element's binding energies are tied to one measured line, so the functionals' agreement on their size shows little, and it's their changes between members that test them. The runs have a frozen core, and on our test molecules r²SCAN's 2p shifts of Al, Si, P and S were on average 6 to 7% larger than all-electron PySCF's, by up to 0.6 eV, and some metals' were off by as large a share or more. A small shift whose initial- and final-state parts nearly cancel can be off by a larger one. A member with unlike atoms of an element gives the sort that its note names. Unless the quantity names an element, that atom can be of another element from one member to the next, as the one that binds comes first. Outside metals each face has its own zero, its vacuum level, so a change of binding energy between faces includes that of their potentials, and spectra wouldn't show it as it stands. Members can differ in their site and coverage, and their own records have the known errors."], "members": [{"member": "hydroxylated monoclinic HfO₂(-111), with 2.3 terminal OH and 2.3 bridging OH per nm²", "note": "1s of C in C5HF6O2, bonded to O and 2 C; counted from free Hhfac's C bonded to O and 2 C (the mean of 2 such atoms, at 294.40 eV in r²SCAN, which lie from 294.33 to 294.47); its own record has a doubt; its sort is unchecked against measurements. Its energy was slow to settle, probably as electrons drifted into a level that the hole pulls down, so every functional's value may include some or all of that transfer.", "r²SCAN": -1.58, "HSE06": -1.47, "PBEsol": -1.65}, {"member": "hydroxylated monoclinic HfO₂(001), with 7.6 bridging OH per nm²", "note": "1s of C in C5HF6O2, bonded to O and 2 C; counted from free Hhfac's C bonded to O and 2 C (the mean of 2 such atoms, at 294.40 eV in r²SCAN, which lie from 294.33 to 294.47); its own record has a doubt; its sort is unchecked against measurements. Its energy was slow to settle, probably as electrons drifted into a level that the hole pulls down, so every functional's value may include some or all of that transfer.", "r²SCAN": -1.86, "HSE06": -1.78, "PBEsol": -1.89}, {"member": "amorphous HfO₂ with 6.7 OH per nm²", "note": "1s of C in C5HF6O2, bonded to O and 2 C; counted from free Hhfac's C bonded to O and 2 C (the mean of 2 such atoms, at 294.40 eV in r²SCAN, which lie from 294.33 to 294.47); its own record has a doubt; its sort is unchecked against measurements. Its energy was slow to settle, probably as electrons drifted into a level that the hole pulls down, so every functional's value may include some or all of that transfer.", "r²SCAN": -2.39, "HSE06": -2.35, "PBEsol": -2.44}], "agreement": {"margin": 0.1, "all methods": {"on_each_member's_sign": {"agree": 3, "disagree": 0}, "on_each_pair's_order": {"agree": 3, "disagree": 0}}, "HSE06 against r²SCAN": {"on_each_member's_sign": {"agree": 3, "disagree": 0}, "on_each_pair's_order": {"agree": 3, "disagree": 0}, "mean_difference": 0.0767, "mean_absolute_difference_as_percent_of_the_mean_size": 3.9, "mean_absolute_difference_in_changes_between_members_as_percent_of_their_mean_size": 8.6}, "PBEsol against r²SCAN": {"on_each_member's_sign": {"agree": 3, "disagree": 0}, "on_each_pair's_order": {"agree": 3, "disagree": 0}, "mean_difference": -0.05, "mean_absolute_difference_as_percent_of_the_mean_size": 2.6, "mean_absolute_difference_in_changes_between_members_as_percent_of_their_mean_size": 4.9}}}, {"quantity": "shift from free Hhfac's C bonded to 3 F and C, in eV", "methods_and_checks": ["Plane-wave PAW DFT in VASP 6.6.1, as the difference of total energies with and without a core hole, corrected on a surface for the hole's periodic images. Each functional takes the same structure, which r²SCAN+rVV10 in our DFT code relaxed, mostly from a learned potential's proposal. Each element's binding energies are tied to one measured line, so the functionals' agreement on their size shows little, and it's their changes between members that test them. The runs have a frozen core, and on our test molecules r²SCAN's 2p shifts of Al, Si, P and S were on average 6 to 7% larger than all-electron PySCF's, by up to 0.6 eV, and some metals' were off by as large a share or more. A small shift whose initial- and final-state parts nearly cancel can be off by a larger one. A member with unlike atoms of an element gives the sort that its note names. Unless the quantity names an element, that atom can be of another element from one member to the next, as the one that binds comes first. Outside metals each face has its own zero, its vacuum level, so a change of binding energy between faces includes that of their potentials, and spectra wouldn't show it as it stands. Members can differ in their site and coverage, and their own records have the known errors."], "members": [{"member": "hydroxylated monoclinic HfO₂(-111), with 2.3 terminal OH and 2.3 bridging OH per nm²", "note": "1s of C in C5HF6O2, bonded to 3 F and C; counted from free Hhfac's C bonded to 3 F and C (the mean of 2 such atoms, at 298.93 eV in r²SCAN, which lie from 298.76 to 299.11); its sort is unchecked against measurements", "HSE06": -1.35, "PBEsol": -1.42}, {"member": "hydroxylated monoclinic HfO₂(001), with 7.6 bridging OH per nm²", "note": "1s of C in C5HF6O2, bonded to 3 F and C; counted from free Hhfac's C bonded to 3 F and C (the mean of 2 such atoms, at 298.93 eV in r²SCAN, which lie from 298.76 to 299.11); its sort is unchecked against measurements", "r²SCAN": -1.62, "HSE06": -1.58, "PBEsol": -1.64}, {"member": "amorphous HfO₂ with 6.7 OH per nm²", "note": "1s of C in C5HF6O2, bonded to 3 F and C; counted from free Hhfac's C bonded to 3 F and C (the mean of 2 such atoms, at 298.93 eV in r²SCAN, which lie from 298.76 to 299.11); its sort is unchecked against measurements", "r²SCAN": -2.05, "HSE06": -2.0, "PBEsol": -2.09}]}, {"quantity": "shift from free Hhfac's C bonded to H and 2 C, in eV", "methods_and_checks": ["Plane-wave PAW DFT in VASP 6.6.1, as the difference of total energies with and without a core hole, corrected on a surface for the hole's periodic images. Each functional takes the same structure, which r²SCAN+rVV10 in our DFT code relaxed, mostly from a learned potential's proposal. Each element's binding energies are tied to one measured line, so the functionals' agreement on their size shows little, and it's their changes between members that test them. The runs have a frozen core, and on our test molecules r²SCAN's 2p shifts of Al, Si, P and S were on average 6 to 7% larger than all-electron PySCF's, by up to 0.6 eV, and some metals' were off by as large a share or more. A small shift whose initial- and final-state parts nearly cancel can be off by a larger one. A member with unlike atoms of an element gives the sort that its note names. Unless the quantity names an element, that atom can be of another element from one member to the next, as the one that binds comes first. Outside metals each face has its own zero, its vacuum level, so a change of binding energy between faces includes that of their potentials, and spectra wouldn't show it as it stands. Members can differ in their site and coverage, and their own records have the known errors."], "members": [{"member": "hydroxylated monoclinic HfO₂(-111), with 2.3 terminal OH and 2.3 bridging OH per nm²", "note": "1s of C in C5HF6O2, bonded to H and 2 C; counted from free Hhfac's C bonded to H and 2 C; its sort is unchecked against measurements", "r²SCAN": -1.67, "HSE06": -1.68, "PBEsol": -1.71}, {"member": "hydroxylated monoclinic HfO₂(001), with 7.6 bridging OH per nm²", "note": "1s of C in C5HF6O2, bonded to H and 2 C; counted from free Hhfac's C bonded to H and 2 C; its sort is unchecked against measurements", "r²SCAN": -1.97, "HSE06": -1.97, "PBEsol": -1.98}, {"member": "amorphous HfO₂ with 6.7 OH per nm²", "note": "1s of C in C5HF6O2, bonded to H and 2 C; counted from free Hhfac's C bonded to H and 2 C; its sort is unchecked against measurements", "r²SCAN": -2.43, "HSE06": -2.44, "PBEsol": -2.48}], "agreement": {"margin": 0.1, "all methods": {"on_each_member's_sign": {"agree": 3, "disagree": 0}, "on_each_pair's_order": {"agree": 3, "disagree": 0}}, "HSE06 against r²SCAN": {"on_each_member's_sign": {"agree": 3, "disagree": 0}, "on_each_pair's_order": {"agree": 3, "disagree": 0}, "mean_difference": -0.00667, "mean_absolute_difference_as_percent_of_the_mean_size": 0.3, "mean_absolute_difference_in_changes_between_members_as_percent_of_their_mean_size": 1.3}, "PBEsol against r²SCAN": {"on_each_member's_sign": {"agree": 3, "disagree": 0}, "on_each_pair's_order": {"agree": 3, "disagree": 0}, "mean_difference": -0.0333, "mean_absolute_difference_as_percent_of_the_mean_size": 1.6, "mean_absolute_difference_in_changes_between_members_as_percent_of_their_mean_size": 5.3}}}, {"quantity": "shift from the substrate's own line, of a surface atom that the species has changed, in eV", "methods_and_checks": ["Plane-wave PAW DFT in VASP 6.6.1, as the difference of total energies with and without a core hole, corrected on a surface for the hole's periodic images. Each functional takes the same structure, which r²SCAN+rVV10 in our DFT code relaxed, mostly from a learned potential's proposal. Each element's binding energies are tied to one measured line, so the functionals' agreement on their size shows little, and it's their changes between members that test them. The runs have a frozen core, and on our test molecules r²SCAN's 2p shifts of Al, Si, P and S were on average 6 to 7% larger than all-electron PySCF's, by up to 0.6 eV, and some metals' were off by as large a share or more. A small shift whose initial- and final-state parts nearly cancel can be off by a larger one. A member with unlike atoms of an element gives the sort that its note names. Unless the quantity names an element, that atom can be of another element from one member to the next, as the one that binds comes first. Outside metals each face has its own zero, its vacuum level, so a change of binding energy between faces includes that of their potentials, and spectra wouldn't show it as it stands. Members can differ in their site and coverage, and their own records have the known errors."], "members": [{"member": "hydroxylated monoclinic HfO₂(-111), with 2.3 terminal OH and 2.3 bridging OH per nm²", "note": "4f7/2 of surface Hf bonded to 6 O, and to O of the species; its sort is unchecked against measurements", "r²SCAN": 0.15, "HSE06": 0.16, "PBEsol": 0.14}, {"member": "hydroxylated monoclinic HfO₂(001), with 7.6 bridging OH per nm²", "note": "4f7/2 of surface Hf bonded to 6 O, and to O of the species; its sort is unchecked against measurements", "r²SCAN": 0.46, "HSE06": 0.5, "PBEsol": 0.42}, {"member": "amorphous HfO₂ with 6.7 OH per nm²", "note": "4f7/2 of surface Hf bonded to 6 O, and to O of the species; its sort is unchecked against measurements", "r²SCAN": 0.65, "HSE06": 0.69, "PBEsol": 0.59}], "agreement": {"margin": 0.1, "all methods": {"on_each_member's_sign": {"agree": 3, "disagree": 0}, "on_each_pair's_order": {"agree": 3, "disagree": 0}}, "HSE06 against r²SCAN": {"on_each_member's_sign": {"agree": 3, "disagree": 0}, "on_each_pair's_order": {"agree": 3, "disagree": 0}, "mean_difference": 0.03, "mean_absolute_difference_as_percent_of_the_mean_size": 7.1, "mean_absolute_difference_in_changes_between_members_as_percent_of_their_mean_size": 6.0}, "PBEsol against r²SCAN": {"on_each_member's_sign": {"agree": 3, "disagree": 0}, "on_each_pair's_order": {"agree": 3, "disagree": 0}, "mean_difference": -0.0367, "mean_absolute_difference_as_percent_of_the_mean_size": 8.7, "mean_absolute_difference_in_changes_between_members_as_percent_of_their_mean_size": 10.0}}}]}